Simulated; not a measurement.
{"formula": "C12H24INaO6", "space_group": "R-3", "property": "infrared spectrum", "method": {"name": "r²SCAN+rVV10, from the harmonic vibrations at Γ and the Born charges, with the response to a field in r²SCAN", "program": "dft", "known_error": "In our tests of r²SCAN on 200 measured infrared and Raman lines of 41 crystals, half of the frequencies were within 1.6% and nine in ten within 7%, soft ones worst, but no intensity was compared with a measurement."}, "notes": ["By symmetry, the optical modes are 21Ag + 21Eg, seen in Raman spectra alone; and 22Au + 22Eu, seen in infrared spectra alone.", "Only a few kinds of bond are examined in naming a mode's motion, so it may also stretch others.", "The lines are at their harmonic, transverse frequencies. Stability away from Γ wasn't calculated. Intensities are areas, averaged over directions and for a mole of the formula as it's written. A relative one has the largest as 100, and is null where symmetry forbids the line. Brackets give the direction of the field that is absorbed. Only the main shares of the kinetic energy are given.", "Harmonic stretches of bonds to H lie several per cent above the real ones.", "The values leave out spin–orbit coupling.", "The remaining notes are on the crystal's structure and ground state.", "The gap in r²SCAN+rVV10 is typically 20 to 30% too narrow, by our tests.", "With spin–orbit coupling a gap in r²SCAN+rVV10 is usually too narrow, so it needn't be nearer the real one than the gap without."], "caution": "Some of these results are doubtful; see the notes after them.", "structure": {"cell": {"a": 10.627, "c": 12.274}, "sites": [["Na", "3a", 0, 0, 0], ["H", "18f", -0.0008, 0.4863, 0.305], ["H", "18f", 0.0159, 0.8857, 0.2509], ["H", "18f", 0.0315, 0.7316, 0.2143], ["H", "18f", 0.0216, 0.7528, 0.7202], ["C", "18f", 0.0149, 0.5262, 0.3885], ["C", "18f", 0.0411, 0.2225, 0.7852], ["O", "18f", 0.0769, 0.2079, 0.8951], ["I", "3b", 0, 0, 0.5]], "relaxed_in": "r²SCAN+rVV10", "starting_structure": "a measured one from the Crystallography Open Database"}, "values": {"infrared_active_lines": 44, "strongest_line_cm-1": 1110, "its_intensity_km_per_mol": 516, "total_intensity_km_per_mol": 3699, "highest_polar_longitudinal_frequency_cm-1": 3118, "lines": [{"frequency_cm-1": 33, "symmetry": "Eu (⊥ c)", "relative_intensity": 6, "raman_active": false, "kinetic_energy": "I 64%, C 18%"}, {"frequency_cm-1": 58, "symmetry": "Au (∥ c)", "relative_intensity": 4, "raman_active": false, "kinetic_energy": "I 68%, C 15%"}, {"frequency_cm-1": 75, "symmetry": "Eu (⊥ c)", "relative_intensity": 0, "raman_active": false, "kinetic_energy": "C 52%, O 34%", "motion": "shifts C₄H₈O₂ groups"}, {"frequency_cm-1": 88, "symmetry": "Ag", "relative_intensity": null, "raman_active": true, "kinetic_energy": "C 59%, H 24%, O 17%", "motion": "turns C₄H₈O₂ groups"}, {"frequency_cm-1": 93, "symmetry": "Au (∥ c)", "relative_intensity": 0, "raman_active": false, "kinetic_energy": "C 52%, O 39%", "motion": "shifts C₄H₈O₂ groups"}, {"frequency_cm-1": 96, "symmetry": "Eg", "relative_intensity": null, "raman_active": true, "kinetic_energy": "C 45%, O 38%, H 16%", "motion": "turns C₄H₈O₂ groups"}, {"frequency_cm-1": 107, "symmetry": "Eg", "relative_intensity": null, "raman_active": true, "kinetic_energy": "C 56%, H 24%, O 20%", "motion": "turns C₄H₈O₂ groups"}, {"frequency_cm-1": 113, "symmetry": "Eu (⊥ c)", "relative_intensity": 3, "raman_active": false, "kinetic_energy": "C 47%, O 31%", "motion": "shifts C₄H₈O₂ groups"}, {"frequency_cm-1": 120, "symmetry": "Au (∥ c)", "relative_intensity": 0, "raman_active": false, "kinetic_energy": "C 47%, O 32%", "motion": "shifts C₄H₈O₂ groups"}, {"frequency_cm-1": 127, "symmetry": "Ag", "relative_intensity": null, "raman_active": true, "kinetic_energy": "O 55%, C 31%", "motion": "turns C₄H₈O₂ groups"}, {"frequency_cm-1": 142, "symmetry": "Eg", "relative_intensity": null, "raman_active": true, "kinetic_energy": "C 41%, O 40%, H 19%", "motion": "turns C₄H₈O₂ groups"}, {"frequency_cm-1": 150, "symmetry": "Ag", "relative_intensity": null, "raman_active": true, "kinetic_energy": "C 52%, O 28%, H 20%", "motion": "turns C₄H₈O₂ groups"}, {"frequency_cm-1": 236, "symmetry": "Au (∥ c)", "relative_intensity": 5, "raman_active": false, "kinetic_energy": "Na 75%"}, {"frequency_cm-1": 246, "symmetry": "Eu (⊥ c)", "relative_intensity": 11, "raman_active": false, "kinetic_energy": "Na 72%, C 15%"}, {"frequency_cm-1": 302, "symmetry": "Eu (⊥ c)", "relative_intensity": 4, "raman_active": false, "kinetic_energy": "H 46%, C 37%", "motion": "bends C₄H₈O₂ groups"}, {"frequency_cm-1": 309, "symmetry": "Eu (⊥ c)", "relative_intensity": 29, "raman_active": false, "kinetic_energy": "O 38%, H 33%, C 27%", "motion": "bends C₄H₈O₂ groups"}, {"frequency_cm-1": 310, "symmetry": "Au (∥ c)", "relative_intensity": 0, "raman_active": false, "kinetic_energy": "O 35%, H 33%, C 31%", "motion": "bends C₄H₈O₂ groups"}, {"frequency_cm-1": 324, "symmetry": "Au (∥ c)", "relative_intensity": 4, "raman_active": false, "kinetic_energy": "H 47%, C 38%", "motion": "bends C₄H₈O₂ groups"}, {"frequency_cm-1": 447, "symmetry": "Eg", "relative_intensity": null, "raman_active": true, "kinetic_energy": "H 41%, O 36%, C 24%", "motion": "bends C₄H₈O₂ groups"}, {"frequency_cm-1": 459, "symmetry": "Ag", "relative_intensity": null, "raman_active": true, "kinetic_energy": "O 62%, C 31%", "motion": "bends C₄H₈O₂ groups"}, {"frequency_cm-1": 460, "symmetry": "Eg", "relative_intensity": null, "raman_active": true, "kinetic_energy": "O 53%, C 30%, H 17%", "motion": "bends C₄H₈O₂ groups"}, {"frequency_cm-1": 464, "symmetry": "Ag", "relative_intensity": null, "raman_active": true, "kinetic_energy": "H 52%, C 25%, O 23%", "motion": "bends C₄H₈O₂ groups"}, {"frequency_cm-1": 494, "symmetry": "Eg", "relative_intensity": null, "raman_active": true, "kinetic_energy": "C 58%, H 34%", "motion": "bends C₄H₈O₂ groups"}, {"frequency_cm-1": 497, "symmetry": "Ag", "relative_intensity": null, "raman_active": true, "kinetic_energy": "C 59%, H 34%", "motion": "bends C₄H₈O₂ groups"}, {"frequency_cm-1": 624, "symmetry": "Eu (⊥ c)", "relative_intensity": 13, "raman_active": false, "kinetic_energy": "H 59%, O 22%, C 19%", "motion": "bends C₄H₈O₂ groups"}, {"frequency_cm-1": 626, "symmetry": "Au (∥ c)", "relative_intensity": 8, "raman_active": false, "kinetic_energy": "H 61%, O 21%, C 18%", "motion": "bends C₄H₈O₂ groups"}, {"frequency_cm-1": 847, "symmetry": "Eg", "relative_intensity": null, "raman_active": true, "kinetic_energy": "C 57%, O 24%, H 19%"}, {"frequency_cm-1": 851, "symmetry": "Ag", "relative_intensity": null, "raman_active": true, "kinetic_energy": "C 56%, O 23%, H 21%"}, {"frequency_cm-1": 864, "symmetry": "Ag", "relative_intensity": null, "raman_active": true, "kinetic_energy": "H 56%, C 31%", "motion": "bends C₄H₈O₂ groups"}, {"frequency_cm-1": 867, "symmetry": "Eg", "relative_intensity": null, "raman_active": true, "kinetic_energy": "H 54%, C 32%", "motion": "bends C₄H₈O₂ groups"}, {"frequency_cm-1": 876, "symmetry": "Eu (⊥ c)", "relative_intensity": 82, "raman_active": false, "kinetic_energy": "C 38%, O 36%, H 26%", "motion": "stretches C–O symmetrically"}, {"frequency_cm-1": 877, "symmetry": "Au (∥ c)", "relative_intensity": 37, "raman_active": false, "kinetic_energy": "O 39%, C 37%, H 24%", "motion": "stretches C–O symmetrically"}, {"frequency_cm-1": 899, "symmetry": "Eu (⊥ c)", "relative_intensity": 1, "raman_active": false, "kinetic_energy": "C 45%, H 35%, O 20%"}, {"frequency_cm-1": 900, "symmetry": "Au (∥ c)", "relative_intensity": 9, "raman_active": false, "kinetic_energy": "C 46%, H 37%, O 17%"}, {"frequency_cm-1": 1014, "symmetry": "Eg", "relative_intensity": null, "raman_active": true, "kinetic_energy": "C 52%, H 42%"}, {"frequency_cm-1": 1023, "symmetry": "Ag", "relative_intensity": null, "raman_active": true, "kinetic_energy": "C 53%, H 38%"}, {"frequency_cm-1": 1060, "symmetry": "Au (∥ c)", "relative_intensity": 0, "raman_active": false, "kinetic_energy": "C 53%, H 40%", "motion": "bends C₄H₈O₂ groups"}, {"frequency_cm-1": 1065, "symmetry": "Eu (⊥ c)", "relative_intensity": 18, "raman_active": false, "kinetic_energy": "C 52%, H 39%", "motion": "bends C₄H₈O₂ groups"}, {"frequency_cm-1": 1081, "symmetry": "Au (∥ c)", "relative_intensity": 66, "raman_active": false, "kinetic_energy": "C 48%, H 41%", "motion": "bends C₄H₈O₂ groups"}, {"frequency_cm-1": 1085, "symmetry": "Ag", "relative_intensity": null, "raman_active": true, "kinetic_energy": "C 51%, O 38%", "motion": "stretches C–O antisymmetrically"}, {"frequency_cm-1": 1088, "symmetry": "Eg", "relative_intensity": null, "raman_active": true, "kinetic_energy": "C 51%, O 38%", "motion": "stretches C–O antisymmetrically"}, {"frequency_cm-1": 1092, "symmetry": "Eu (⊥ c)", "relative_intensity": 31, "raman_active": false, "kinetic_energy": "C 51%, H 31%, O 18%"}, {"frequency_cm-1": 1108, "symmetry": "Eu (⊥ c)", "relative_intensity": 31, "raman_active": false, "kinetic_energy": "C 52%, H 33%, O 16%", "motion": "bends C₄H₈O₂ groups"}, {"frequency_cm-1": 1110, "symmetry": "Au (∥ c)", "relative_intensity": 100, "raman_active": false, "kinetic_energy": "C 54%, O 25%, H 20%"}, {"frequency_cm-1": 1139, "symmetry": "Eg", "relative_intensity": null, "raman_active": true, "kinetic_energy": "C 51%, H 42%", "motion": "bends C₄H₈O₂ groups"}, {"frequency_cm-1": 1144, "symmetry": "Ag", "relative_intensity": null, "raman_active": true, "kinetic_energy": "C 49%, H 42%", "motion": "bends C₄H₈O₂ groups"}, {"frequency_cm-1": 1233, "symmetry": "Eg", "relative_intensity": null, "raman_active": true, "kinetic_energy": "H 94%", "motion": "bends C₄H₈O₂ groups"}, {"frequency_cm-1": 1234, "symmetry": "Ag", "relative_intensity": null, "raman_active": true, "kinetic_energy": "H 94%", "motion": "bends C₄H₈O₂ groups"}, {"frequency_cm-1": 1264, "symmetry": "Eu (⊥ c)", "relative_intensity": 14, "raman_active": false, "kinetic_energy": "H 82%", "motion": "bends C₄H₈O₂ groups"}, {"frequency_cm-1": 1266, "symmetry": "Au (∥ c)", "relative_intensity": 26, "raman_active": false, "kinetic_energy": "H 82%", "motion": "bends C₄H₈O₂ groups"}, {"frequency_cm-1": 1315, "symmetry": "Eu (⊥ c)", "relative_intensity": 20, "raman_active": false, "kinetic_energy": "H 78%", "motion": "bends C₄H₈O₂ groups"}, {"frequency_cm-1": 1316, "symmetry": "Au (∥ c)", "relative_intensity": 0, "raman_active": false, "kinetic_energy": "H 78%", "motion": "bends C₄H₈O₂ groups"}, {"frequency_cm-1": 1320, "symmetry": "Eg", "relative_intensity": null, "raman_active": true, "kinetic_energy": "H 78%", "motion": "bends C₄H₈O₂ groups"}, {"frequency_cm-1": 1328, "symmetry": "Ag", "relative_intensity": null, "raman_active": true, "kinetic_energy": "H 82%", "motion": "bends C₄H₈O₂ groups"}, {"frequency_cm-1": 1346, "symmetry": "Eg", "relative_intensity": null, "raman_active": true, "kinetic_energy": "H 83%", "motion": "bends C₄H₈O₂ groups"}, {"frequency_cm-1": 1350, "symmetry": "Ag", "relative_intensity": null, "raman_active": true, "kinetic_energy": "H 83%", "motion": "bends C₄H₈O₂ groups"}, {"frequency_cm-1": 1386, "symmetry": "Eu (⊥ c)", "relative_intensity": 0, "raman_active": false, "kinetic_energy": "H 77%, C 21%", "motion": "bends C₄H₈O₂ groups"}, {"frequency_cm-1": 1388, "symmetry": "Eu (⊥ c)", "relative_intensity": 2, "raman_active": false, "kinetic_energy": "H 77%, C 22%", "motion": "bends C₄H₈O₂ groups"}, {"frequency_cm-1": 1389, "symmetry": "Au (∥ c)", "relative_intensity": 0, "raman_active": false, "kinetic_energy": "H 79%, C 20%", "motion": "bends C₄H₈O₂ groups"}, {"frequency_cm-1": 1397, "symmetry": "Au (∥ c)", "relative_intensity": 0, "raman_active": false, "kinetic_energy": "H 76%, C 22%", "motion": "bends C₄H₈O₂ groups"}, {"frequency_cm-1": 1406, "symmetry": "Ag", "relative_intensity": null, "raman_active": true, "kinetic_energy": "H 71%, C 28%", "motion": "bends C₄H₈O₂ groups"}, {"frequency_cm-1": 1419, "symmetry": "Eg", "relative_intensity": null, "raman_active": true, "kinetic_energy": "H 74%, C 25%", "motion": "bends C₄H₈O₂ groups"}, {"frequency_cm-1": 1463, "symmetry": "Au (∥ c)", "relative_intensity": 4, "raman_active": false, "kinetic_energy": "H 92%", "motion": "bends C₄H₈O₂ groups"}, {"frequency_cm-1": 1464, "symmetry": "Eg", "relative_intensity": null, "raman_active": true, "kinetic_energy": "H 92%", "motion": "bends C₄H₈O₂ groups"}, {"frequency_cm-1": 1464, "symmetry": "Eu (⊥ c)", "relative_intensity": 7, "raman_active": false, "kinetic_energy": "H 92%", "motion": "bends C₄H₈O₂ groups"}, {"frequency_cm-1": 1467, "symmetry": "Ag", "relative_intensity": null, "raman_active": true, "kinetic_energy": "H 92%", "motion": "bends C₄H₈O₂ groups"}, {"frequency_cm-1": 1477, "symmetry": "Eu (⊥ c)", "relative_intensity": 15, "raman_active": false, "kinetic_energy": "H 92%", "motion": "bends C₄H₈O₂ groups"}, {"frequency_cm-1": 1486, "symmetry": "Eg", "relative_intensity": null, "raman_active": true, "kinetic_energy": "H 91%", "motion": "bends C₄H₈O₂ groups"}, {"frequency_cm-1": 1493, "symmetry": "Au (∥ c)", "relative_intensity": 3, "raman_active": false, "kinetic_energy": "H 92%", "motion": "bends C₄H₈O₂ groups"}, {"frequency_cm-1": 1495, "symmetry": "Ag", "relative_intensity": null, "raman_active": true, "kinetic_energy": "H 92%", "motion": "bends C₄H₈O₂ groups"}, {"frequency_cm-1": 2964, "symmetry": "Au (∥ c)", "relative_intensity": 18, "raman_active": false, "kinetic_energy": "H 94%", "motion": "stretches C–H"}, {"frequency_cm-1": 2967, "symmetry": "Eu (⊥ c)", "relative_intensity": 2, "raman_active": false, "kinetic_energy": "H 94%", "motion": "stretches C–H"}, {"frequency_cm-1": 2969, "symmetry": "Eg", "relative_intensity": null, "raman_active": true, "kinetic_energy": "H 94%", "motion": "stretches C–H"}, {"frequency_cm-1": 2971, "symmetry": "Ag", "relative_intensity": null, "raman_active": true, "kinetic_energy": "H 94%", "motion": "stretches C–H"}, {"frequency_cm-1": 2980, "symmetry": "Ag", "relative_intensity": null, "raman_active": true, "kinetic_energy": "H 94%", "motion": "stretches C–H"}, {"frequency_cm-1": 2984, "symmetry": "Eu (⊥ c)", "relative_intensity": 100, "raman_active": false, "kinetic_energy": "H 94%", "motion": "stretches C–H"}, {"frequency_cm-1": 2985, "symmetry": "Eg", "relative_intensity": null, "raman_active": true, "kinetic_energy": "H 94%", "motion": "stretches C–H"}, {"frequency_cm-1": 2987, "symmetry": "Au (∥ c)", "relative_intensity": 3, "raman_active": false, "kinetic_energy": "H 94%", "motion": "stretches C–H"}, {"frequency_cm-1": 3104, "symmetry": "Eu (⊥ c)", "relative_intensity": 19, "raman_active": false, "kinetic_energy": "H 91%", "motion": "stretches C–H"}, {"frequency_cm-1": 3105, "symmetry": "Ag", "relative_intensity": null, "raman_active": true, "kinetic_energy": "H 91%", "motion": "stretches C–H"}, {"frequency_cm-1": 3105, "symmetry": "Eg", "relative_intensity": null, "raman_active": true, "kinetic_energy": "H 91%", "motion": "stretches C–H"}, {"frequency_cm-1": 3105, "symmetry": "Au (∥ c)", "relative_intensity": 2, "raman_active": false, "kinetic_energy": "H 91%", "motion": "stretches C–H"}, {"frequency_cm-1": 3117, "symmetry": "Au (∥ c)", "relative_intensity": 11, "raman_active": false, "kinetic_energy": "H 91%", "motion": "stretches C–H"}, {"frequency_cm-1": 3117, "symmetry": "Eg", "relative_intensity": null, "raman_active": true, "kinetic_energy": "H 91%", "motion": "stretches C–H"}, {"frequency_cm-1": 3117, "symmetry": "Eu (⊥ c)", "relative_intensity": 3, "raman_active": false, "kinetic_energy": "H 91%", "motion": "stretches C–H"}, {"frequency_cm-1": 3118, "symmetry": "Ag", "relative_intensity": null, "raman_active": true, "kinetic_energy": "H 91%", "motion": "stretches C–H"}]}, "ground_state": {"method": "r²SCAN+rVV10", "program": "dft", "energy_above_hull_meV_per_atom": 199, "magnetic_order": "none"}, "notes_on_the_results": {"notes": ["The second strongest line, at 2984 cm⁻¹, is 100% as strong as the strongest, so a small error could make them change places.", "The Born charges, as means over directions and each element's atoms, are 1.14 for Na, 0.00 for H, 0.52 for C, −1.04 for O and −1.21 for I. A line's dipole needn't follow from the mean Born charges, since their principal values run from 0.18 to 1.00 for C and from −1.46 to −0.66 for O.", "The polar mode at 33 cm⁻¹ is so soft that a small error in the forces would move it far.", "The remaining notes are on the crystal's structure and ground state.", "Its volume ends 5% smaller than in the measured structure from which it began."]}, "run_times": {"this_property": ["r²SCAN+rVV10 finite-difference Γ-point phonons with their ground state (44 atoms, 3×3×3 k-mesh): 3.0 min on 16 vCPUs (AMD EPYC).", "r²SCAN DFPT permittivity and Born charges with their ground state (44 atoms, 3×3×3 k-mesh, further k-points of its own for the field's response): 15 s on 16 vCPUs (AMD EPYC).", "Together these used 52 vCPU-minutes."]}}